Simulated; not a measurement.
{"title": "Solution and diffusion of C in amorphous Ta₇₅Si₂₅", "host": "amorphous Ta₇₅Si₂₅", "guest": "C", "method": "Plane-wave PAW DFT in VASP 6.6.1, as means over periodic cells of 100 to 120 atoms that learned potentials quenched. The learned potential PET-MAD-S 1.6 mapped the guest's sites and hops. r²SCAN chose among them, and relaxed the lowest site and the highest saddle. PBEsol and RPBE are single points on those structures, scaled to their own volumes of the host, and may themselves prefer others. The searches, relaxations and vibrations used 400 eV, the k-point (¼, ¼, ¼), Gaussian smearing of 0.15 eV and, for most elements, cheaper PAW files. The final single points used 500 eV, a shifted 2×2×2 mesh and smearing of 0.1 eV, extrapolated to none, with the files C_GW_new, Si, Ta_pv. Atoms were moved without spin. r²SCAN's final run was repeated from starting moments for the glass alone, and for another structure if that or a rough test of its own gained over 0.01 eV. The lower counts, and the other methods have no spin. r²SCAN favours moments, so a few μB in a cell needn't mean that the real glass is magnetic. The potential's own forces on the glass alone were subtracted from it, and we added weak springs against the glass's rearrangements, which it puts too low. Sites and tops were ranked by DFT's single points, less the potential's estimate of their further relaxation, and it also chose the steps of DFT's relaxations. The highest saddle was converged on DFT's forces, has a negative curvature along its mode, and was relaxed to both sides. The energies of the other sites and tops are r²SCAN's single points at structures that the potential relaxed, and so are too high, and can lie over the converged saddle. The chain's neighbours and jumps are all the potential's, and its sample of places is spread evenly over the potential's ranking.", "lab_check": "This sort of case hasn't been checked against measurements. For H in metallic glasses, the same calculation mostly gave barriers that were too high, by 30 to 80%, and too low a D.", "known_errors": "Six cells with H, O or F were repeated in r²SCAN in four ways: on a 3×3×3 mesh, at 600 eV with more exact PAW files, relaxed on the final settings, and in a second program (our DFT code). The activation energy of diffusion moved by at most 0.08 eV or 6%, and the solution energy by at most 0.03 eV or 14% for H, and 0.11 eV or 3% for O and F. The search can err by more. A harder map, from another seed, changed neither energy in three cells with H. In six with O or F it left the solution energy alone, and changed the activation energy by −7 to +3%, or once by −13% through a fall of the glass's own. In three with Cl it moved the solution energy by −0.9 to +0.2 eV (up to 70%), and the activation energy by −8 to +39%. Relaxing four more sites in DFT gave a lower total energy in 2 of 12 cells with O or F, by 8 and 24% of the activation energy, perhaps through falls of the glass's own. No other guest had these tests. They came before a further search, with the guest in each host atom's place, which a cell names if it had it. Between the cells of one glass, the activation energy of diffusion has a standard deviation of about 15%. The solution energy's is 0.06 eV for H in alloys and 0.2 eV in nitrides and carbides (of a typical 0.4 eV), 0.2 to 0.3 eV for N, O and F (about 10%), 0.3 to 0.4 eV for B, C and Cl (35 to 50%), and 0.2, 0.45 and 0.7 eV for He, S and Ar (about 20%). Br's is 0.7 eV, as large as its typical value. A smaller difference between two hosts may be chance.", "the_host": {"cells": "3 periodic cells with no surface, chosen from four or five for a low energy and no strong Bragg peak, though so small a cell can be partly ordered or demixed. Learned potentials quenched them from the melt (NEP89, under 1 GPa, at about 4 and 60 K/ps). The learned PET-MAD-S 1.6 annealed each briefly and kept whichever of 770 or more local disturbances, swaps of unlike atoms among them, lowered it, and r²SCAN relaxed it to about zero stress, in our DFT code, which also gave its density and modulus. Such a glass can still settle further, and a deposited film can be more porous, less pure or crystalline.", "atoms_in_a_cell": {"Si": 25, "Ta": 75}, "density_g_cm3": 13.92, "rough_bulk_modulus_GPa": 210.0}, "definitions": "The guest is one added, neutral atom in a cell of fixed size. No atom is taken out, so a slow reaction with the film could end lower. Its solution energy is that of the lowest site found, over the glass and one atom's share of diamond, in the same method. The activation energy of permeation is that of the highest saddle on the lowest chain of hops found that repeats without end, in whichever direction is easiest, from the same zero, and can be negative. That of diffusion is the difference of the two. Both are for a dilute guest that has found the lowest site, with no pores, surfaces or other guests, and none of the three includes vibrations. A chain restores the glass once in each period, so any easier way that leaves it changed, as by trading places with its atoms, is missed. Sites at which the potential shows that the glass has had a fall of its own aren't used. Where DFT still finds that the glass's moves at the site or the saddle lower it without the guest, that energy counts from the lower glass. The guest's own damage can hide such a fall, and none is taken out of the total energies of the chain and the other places. Vibrations are the guest's own, harmonic, with the host held, and at the saddle the two highest count. All three can be real there, since the unstable mode also moves the host. A zero-point term is to be added to its energy. D can be off by several orders of magnitude, and by most when cold. It's the chain's mean squared jump times the quantum harmonic rate from the lowest site over the highest saddle, with no tunnelling, no other sites filled and no other saddles. Its mean over the cells is geometric. A partial volume comes from the rise in pressure and the host's rough bulk modulus, and so does the estimated change at a relaxed volume, which isn't included in any value. Neighbours are at most 15% farther than the nearest atom, or 28% once each distance is divided by the sum of the two covalent radii. atoms_near gives the x, y and z from the guest, in Å, of the atoms within 3.4 Å. Charges are Bader's.", "means_over_the_cells": {"solution_energy_eV": {"r²SCAN": -1.79, "PBEsol": -1.72, "RPBE": -1.68}, "activation_energy_of_permeation_eV": {"r²SCAN": 0.83, "PBEsol": 0.86, "RPBE": 0.8}, "activation_energy_of_diffusion_eV": {"r²SCAN": 2.62, "PBEsol": 2.58, "RPBE": 2.47}, "zero-point_terms_eV": {"r²SCAN": {"activation_energy_of_diffusion": -0.03}}, "log10_of_D_in_m²_per_s": {"25 °C": {"r²SCAN": -50.5, "PBEsol": -50.0, "RPBE": -48.0, "spread": 2.5}, "100 °C": {"r²SCAN": -41.7, "PBEsol": -41.2, "RPBE": -39.7, "spread": 2.0}, "400 °C": {"r²SCAN": -25.9, "PBEsol": -25.7, "RPBE": -24.9, "spread": 1.1}}}, "methods_agree_on_the_sign_of": {"solution_energy": true, "activation_energy_of_permeation": true}, "methods'_spread_as_a_%_of_the_activation_energy_of_diffusion": 6, "by_cell": {"cell 1": {"search": "On the potential, 220 starts, 100 shakes of the lower sites and 342 rough paths gave sites at 173 places over 1 Å apart, and 31 saddles. No saddles were found to join 3 of the paths that were refined, which count by their highest points. In its further search for the lowest site, 500 starts had the guest in a host atom's place, and that atom in a hole beside it.", "solution_energy_eV": {"r²SCAN": -1.57, "PBEsol": -1.48, "RPBE": -1.49}, "activation_energy_of_permeation_eV": {"r²SCAN": 1.2, "PBEsol": 1.15, "RPBE": 1.13}, "activation_energy_of_diffusion_eV": {"r²SCAN": 2.77, "PBEsol": 2.63, "RPBE": 2.62}, "r²SCAN": {"lowest_site": {"neighbours_Å": "Ta 2.11, Ta 2.12, Ta 2.19, Ta 2.21, Ta 2.29, Ta 2.31", "charge_e": -1.85, "cell's_moment_μB": {"with_the_guest": 0.0, "glass_alone": 0.0}, "wavenumbers_per_cm": "485, 625, 724", "partial_volume_Å³": 5.7, "estimated_change_at_a_relaxed_volume_eV": -0.03, "host's_largest_move_Å": "Ta 0.35", "without_the_guest": "the glass relaxes back", "atoms_near": "Ta 0.94 -0.43 -1.84; Ta -0.90 0.38 1.88; Ta 0.77 2.03 0.28; Ta -1.62 -1.51 -0.05; Ta 1.27 -1.69 0.89; Ta -1.74 1.07 -1.08; Si 0.32 -2.92 -1.19; Ta 3.16 0.87 -0.18"}, "highest_saddle": {"neighbours_Å": "Si 1.95, Ta 2.04, Ta 2.06, Ta 2.16, Ta 2.46", "charge_e": -1.86, "cell's_moment_μB": {"with_the_guest": 0.0, "glass_alone": 0.0}, "wavenumbers_per_cm": "88i, 592, 778", "partial_volume_Å³": 6.9, "estimated_change_at_a_relaxed_volume_eV": -0.04, "host's_largest_move_Å": "Ta 0.42", "without_the_guest": "the glass relaxes back", "atoms_near": "Si 0.67 1.41 -1.17; Ta -0.99 1.50 0.97; Ta 0.13 -1.55 -1.35; Ta 0.90 -1.06 1.65; Ta -1.71 0.67 -1.64; Ta 2.74 -0.24 -0.39; Ta 2.00 2.09 1.03; Ta -1.82 -0.87 2.47; Si -0.79 -3.00 0.72"}, "total_energies_over_the_lowest_site's_on_the_searches'_settings_eV": {"an_even_sample_of_the_places": [["6 Ta", 0.42], ["6 Ta", 1.27], ["1 Si, 5 Ta", 1.63], ["1 Si, 5 Ta", 1.6], ["1 Si, 5 Ta", 2.08], ["1 Si, 6 Ta", 2.12], ["2 Si, 4 Ta", 2.34], ["1 Si, 4 Ta", 2.32], ["2 Si, 4 Ta", 2.8], ["2 Si, 5 Ta", 3.41]], "one_period_of_the_chain": [{"from": "1 Si, 5 Ta", "site_eV": 1.26, "jump_Å": 2.9, "through": "1 Si, 4 Ta", "converged_saddle_eV": 2.69}, {"from": "6 Ta", "site_eV": 0.26, "jump_Å": 1.5, "through": "5 Ta", "top_eV": 1.46}, {"from": "6 Ta", "site_eV": 1.27, "jump_Å": 1.2, "through": "5 Ta", "top_eV": 2.13}, {"from": "1 Si, 5 Ta", "site_eV": 1.65, "jump_Å": 1.1, "through": "5 Ta", "top_eV": 1.67}, {"from": "6 Ta", "site_eV": 1.21, "jump_Å": 1.1, "through": "5 Ta", "top_eV": 1.51}, {"from": "6 Ta", "site_eV": 0.87, "jump_Å": 2.7, "through": "1 Si, 5 Ta", "top_eV": 2.1}, {"from": "1 Si, 5 Ta", "site_eV": 1.03, "jump_Å": 1.7, "through": "1 Si, 5 Ta", "top_eV": 1.74}, {"from": "5 Ta", "site_eV": 1.33, "jump_Å": 1.5, "through": "4 Ta", "top_eV": 2.35}, {"from": "6 Ta", "site_eV": 0.67, "jump_Å": 1.5, "through": "1 Si, 4 Ta", "top_eV": 1.71}]}}}, "cell 2": {"search": "On the potential, 220 starts, 100 shakes of the lower sites and 416 rough paths gave sites at 165 places over 1 Å apart, and 50 saddles. No saddles were found to join 9 of the paths that were refined, which count by their highest points. In its further search for the lowest site, 500 starts had the guest in a host atom's place, and that atom in a hole beside it.", "solution_energy_eV": {"r²SCAN": -1.94, "PBEsol": -1.91, "RPBE": -1.81}, "activation_energy_of_permeation_eV": {"PBEsol": 0.71, "RPBE": 0.56}, "activation_energy_of_diffusion_eV": {"r²SCAN": 2.54, "PBEsol": 2.62, "RPBE": 2.38}, "r²SCAN": {"lowest_site": {"neighbours_Å": "Ta 2.15, Ta 2.16, Ta 2.17, Ta 2.18, Ta 2.28, Ta 2.36", "charge_e": -1.88, "cell's_moment_μB": {"with_the_guest": 0.0, "glass_alone": 0.0}, "wavenumbers_per_cm": "475, 636, 669", "partial_volume_Å³": 3.5, "estimated_change_at_a_relaxed_volume_eV": -0.02, "host's_largest_move_Å": "Si 1.77", "without_the_guest": "the glass relaxes to another state, at -0.22 eV on the searches' settings", "atoms_near": "Ta 1.29 -0.69 -1.58; Ta -1.45 0.32 1.57; Ta 0.99 -1.34 1.40; Ta -0.70 1.54 -1.38; Ta 1.45 1.67 0.54; Ta -1.93 -0.99 -0.94; Ta -0.26 -3.13 -1.12"}, "highest_saddle": {"neighbours_Å": "Ta 2.02, Ta 2.05, Ta 2.11, Ta 2.30, Ta 2.33", "charge_e": -1.71, "cell's_moment_μB": {"with_the_guest": 0.0, "glass_alone": 0.0}, "wavenumbers_per_cm": "385, 408, 740", "partial_volume_Å³": 8.7, "estimated_change_at_a_relaxed_volume_eV": -0.06, "host's_largest_move_Å": "Ta 0.43", "without_the_guest": "the glass relaxes back", "atoms_near": "Ta 1.13 -1.67 -0.16; Ta -1.90 0.41 -0.63; Ta 0.20 1.71 1.22; Ta -0.71 -1.37 1.71; Ta 0.98 0.47 -2.06; Ta 2.05 -0.48 2.57"}, "total_energies_over_the_lowest_site's_on_the_searches'_settings_eV": {"an_even_sample_of_the_places": [["6 Ta", 1.09], ["1 Si, 6 Ta", 1.72], ["1 Si, 5 Ta", 1.86], ["1 Si, 5 Ta", 2.0], ["1 Si, 5 Ta", 2.07], ["1 Si, 5 Ta", 2.63], ["5 Ta", 2.6], ["2 Si, 4 Ta", 3.13], ["2 Si, 4 Ta", 3.45], ["1 Si, 5 Ta", 4.11]], "one_period_of_the_chain": [{"from": "6 Ta", "site_eV": 2.42, "jump_Å": 1.5, "through": "5 Ta", "converged_saddle_eV": 2.58}, {"from": "5 Ta", "site_eV": 1.98, "jump_Å": 1.1, "through": "5 Ta", "top_eV": 2.27}, {"from": "6 Ta", "site_eV": 1.91, "jump_Å": 1.4, "through": "5 Ta", "top_eV": 2.33}, {"from": "6 Ta", "site_eV": 1.7, "jump_Å": 1.4, "saddle": "none on the potential"}, {"from": "1 Si, 5 Ta", "site_eV": 2.61, "jump_Å": 1.7, "through": "1 Si, 5 Ta", "top_eV": 2.6}, {"from": "1 Si, 5 Ta", "site_eV": 1.66, "jump_Å": 2.7, "through": "1 Si, 5 Ta", "rough_path's_top_eV": 1.98}, {"from": "6 Ta", "site_eV": 1.6, "jump_Å": 1.6, "through": "5 Ta", "top_eV": 1.72}, {"from": "6 Ta", "site_eV": 0.93, "jump_Å": 0.1, "through": "6 Ta", "top_eV": 1.32}, {"from": "6 Ta", "site_eV": 1.08, "jump_Å": 2.4, "through": "4 Ta", "rough_path's_top_eV": 1.78}, {"from": "6 Ta", "site_eV": 1.26, "jump_Å": 0.2, "through": "6 Ta", "top_eV": 1.76}, {"from": "6 Ta", "site_eV": 1.6, "jump_Å": 1.9, "through": "4 Ta", "top_eV": 2.29}, {"from": "6 Ta", "site_eV": 0.28, "jump_Å": 1.2, "saddle": "none on the potential"}, {"from": "6 Ta", "site_eV": 1.09, "jump_Å": 0.4, "through": "6 Ta", "top_eV": 1.64}, {"from": "6 Ta", "site_eV": 1.53, "jump_Å": 1.2, "through": "5 Ta", "top_eV": 2.17}, {"from": "7 Ta", "site_eV": 1.62, "jump_Å": 1.1, "through": "5 Ta", "top_eV": 1.66}, {"from": "6 Ta", "site_eV": 0.94, "jump_Å": 1.6, "through": "4 Ta", "top_eV": 2.77}, {"from": "6 Ta", "site_eV": 1.57, "jump_Å": 1.4, "through": "1 Si, 4 Ta", "top_eV": 2.43}, {"from": "1 Si, 5 Ta", "site_eV": 2.01, "jump_Å": 1.5, "through": "1 Si, 5 Ta", "top_eV": 2.52}, {"from": "1 Si, 5 Ta", "site_eV": 2.07, "jump_Å": 1.3, "through": "5 Ta", "top_eV": 2.66}]}}}, "cell 3": {"search": "On the potential, 220 starts, 100 shakes of the lower sites and 319 rough paths gave sites at 176 places over 1 Å apart, and 55 saddles. No saddles were found to join 2 of the paths that were refined, which count by their highest points. In its further search for the lowest site, 500 starts had the guest in a host atom's place, and that atom in a hole beside it.", "solution_energy_eV": {"r²SCAN": -1.85, "PBEsol": -1.77, "RPBE": -1.72}, "activation_energy_of_permeation_eV": {"r²SCAN": 0.69, "PBEsol": 0.73, "RPBE": 0.7}, "activation_energy_of_diffusion_eV": {"r²SCAN": 2.55, "PBEsol": 2.5, "RPBE": 2.42}, "r²SCAN": {"lowest_site": {"neighbours_Å": "Ta 2.15, Ta 2.16, Ta 2.16, Ta 2.18, Ta 2.23, Ta 2.30", "charge_e": -1.91, "cell's_moment_μB": {"with_the_guest": 0.0, "glass_alone": 0.0}, "wavenumbers_per_cm": "548, 627, 673", "partial_volume_Å³": 4.5, "estimated_change_at_a_relaxed_volume_eV": -0.03, "host's_largest_move_Å": "Ta 0.22", "without_the_guest": "the glass relaxes back", "atoms_near": "Ta 1.04 0.33 1.85; Ta -0.18 -2.14 0.21; Ta -1.20 0.01 -1.80; Ta 0.04 2.14 -0.44; Ta -1.74 0.20 1.38; Ta 2.00 -0.72 -0.88; Si 1.13 0.68 -2.87"}, "highest_saddle": {"neighbours_Å": "Si 2.02, Ta 2.05, Ta 2.06, Ta 2.13, Ta 2.45", "charge_e": -1.85, "cell's_moment_μB": {"with_the_guest": 0.0, "glass_alone": 0.0}, "wavenumbers_per_cm": "219i, 622, 780", "partial_volume_Å³": 7.7, "estimated_change_at_a_relaxed_volume_eV": -0.05, "host's_largest_move_Å": "Ta 0.88", "without_the_guest": "the glass relaxes back", "atoms_near": "Si -0.54 -0.95 -1.70; Ta 1.93 -0.20 -0.64; Ta -1.90 -0.43 0.66; Ta 0.05 1.98 0.77; Ta 0.41 -2.21 0.97; Ta -2.06 1.47 -1.61; Ta 0.55 1.74 -2.53; Ta 2.21 -0.18 2.28; Ta -0.33 -0.64 3.26"}, "total_energies_over_the_lowest_site's_on_the_searches'_settings_eV": {"an_even_sample_of_the_places": [["6 Ta", 0.78], ["7 Ta", 1.18], ["1 Si, 5 Ta", 1.69], ["5 Ta", 1.91], ["1 Si, 5 Ta", 1.96], ["6 Ta", 2.15], ["2 Si, 4 Ta", 2.6], ["5 Ta", 2.75], ["1 Si, 5 Ta", 2.71], ["1 Si, 5 Ta", 3.4]], "one_period_of_the_chain": [{"from": "1 Si, 5 Ta", "site_eV": 0.48, "jump_Å": 2.4, "through": "1 Si, 3 Ta", "converged_saddle_eV": 2.41}, {"from": "6 Ta", "site_eV": 0.56, "jump_Å": 1.6, "through": "5 Ta", "top_eV": 2.01}, {"from": "6 Ta", "site_eV": 1.41, "jump_Å": 2.5, "through": "4 Ta", "rough_path's_top_eV": 2.38}, {"from": "6 Ta", "site_eV": 0.65, "jump_Å": 1.5, "through": "7 Ta", "top_eV": 1.08}, {"from": "6 Ta", "site_eV": 0.42, "jump_Å": 1.8, "through": "4 Ta", "top_eV": 1.7}, {"from": "6 Ta", "site_eV": 1.0, "jump_Å": 1.0, "through": "5 Ta", "top_eV": 1.77}, {"from": "6 Ta", "site_eV": 1.64, "jump_Å": 0.2, "through": "6 Ta", "top_eV": 1.64}, {"from": "7 Ta", "site_eV": 1.61, "jump_Å": 1.2, "through": "5 Ta", "top_eV": 2.16}, {"from": "6 Ta", "site_eV": 1.63, "jump_Å": 1.4, "through": "5 Ta", "top_eV": 2.42}, {"from": "6 Ta", "site_eV": 1.34, "jump_Å": 1.2, "through": "5 Ta", "top_eV": 2.23}, {"from": "6 Ta", "site_eV": 2.08, "jump_Å": 1.9, "through": "5 Ta", "top_eV": 2.34}, {"from": "1 Si, 5 Ta", "site_eV": 1.3, "jump_Å": 1.0, "through": "5 Ta", "top_eV": 1.99}, {"from": "6 Ta", "site_eV": 1.94, "jump_Å": 1.6, "through": "4 Ta", "top_eV": 2.22}]}}}}, "doubts": ["Some of these results are doubtful; see the notes after them."], "notes_on_the_results": {"doubts": ["In cell 2, some or all of the glass's moves at the lowest site lead, without the guest, to a state 0.19 eV lower in r²SCAN. That energy counts from the lower glass, and the values that rest on it are unsure by as much.", "In cell 2, at the lowest site one of the host's Si atoms has moved 1.8 Å, to another place. The search can miss lower sites of that sort, and the way to this one wasn't calculated."]}, "run_times": ["r²SCAN relaxation of the glass alone, in VASP, 3 runs (100 atoms): 234 to 419 s each on 16 vCPUs (Intel Xeon).", "a map of the guest's sites and hops on the learned potential PET-MAD-S 1.6, 3 runs (101 atoms): 1,942 to 2,797 s each on 32 vCPUs (Intel Xeon).", "r²SCAN single points, relaxations and vibrations at the guest's sites, in VASP, 5 runs (101 atoms): 380 to 1,971 s each on 32 vCPUs (AMD EPYC, Intel Xeon).", "final r²SCAN single point without spin, in VASP, 10 runs (100 to 101 atoms): 974 to 2,886 s each on 32 vCPUs (AMD EPYC, Intel Xeon).", "final r²SCAN single point with spin, in VASP, 3 runs (100 atoms): 2,606 to 2,948 s each on 32 vCPUs (AMD EPYC, Intel Xeon).", "r²SCAN single points with and without spin, in VASP, 7 runs (100 to 101 atoms): 423 to 552 s each on 16 vCPUs (AMD EPYC, Intel Xeon).", "final PBEsol single point without spin, in VASP, 10 runs (100 to 101 atoms): 260 to 551 s each on 32 vCPUs (AMD EPYC, Intel Xeon).", "final RPBE single point without spin, in VASP, 10 runs (100 to 101 atoms): 321 to 601 s each on 32 vCPUs (AMD EPYC, Intel Xeon).", "r²SCAN relaxation of the glass with its guest taken out, in VASP, 11 runs (100 atoms): 415 to 887 s each on 16 vCPUs (AMD EPYC, Intel Xeon).", "r²SCAN single points, saddles and vibrations along the guest's chains of hops, in VASP, 3 runs (101 atoms): 2,742 to 3,551 s each on 32 vCPUs (AMD EPYC, Intel Xeon).", "the guest in the host's atoms' places, on the learned potential PET-MAD-S 1.6, 3 runs (101 atoms): 555 to 810 s each on 32 vCPUs (AMD EPYC, Intel Xeon).", "r²SCAN single points of the guest's gas or crystal, in VASP (2 atoms): 66 s on 16 vCPUs (AMD EPYC).", "PBEsol single points of the guest's gas or crystal, in VASP (2 atoms): 42 s on 16 vCPUs (AMD EPYC).", "RPBE single points of the guest's gas or crystal, in VASP (2 atoms): 51 s on 16 vCPUs (AMD EPYC)."]}